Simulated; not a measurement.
{"formula": "Ni3Cr2Sb(PO4)6", "space_group": "R3", "property": "electric field gradients and quadrupole couplings", "method": {"name": "r²SCAN+U (U = 2.4 eV on Ni and 1 eV on Cr)", "program": "our DFT code", "known_error": "In our tests on 74 crystals, none a known magnet or with a U, 83 quadrupole couplings lay typically 10% from the measured ones, but small ones can be far off, and in four salts with nearly degenerate d orbitals Fe's Mössbauer splittings were mostly 1.6 to 3 times too large."}, "notes": ["The gradients are for atoms at rest. Vzz is the tensor's principal value of largest size. A coupling is the size of eQVzz/h, for the isotope's tabulated quadrupole moment Q (Stone, IAEA, INDC(NDS)-0833, 2021). A site's number counts its element's sites in the structure's order.", "Spin–orbit coupling is left out, which can move the gradients at and beside Sb. In our tests it moved some heavy elements' by next to nothing, and Bi's in Bi₂Se₃ by over half.", "The gradients are those of the magnetic state, whose order, uneven filling of the orbitals or slight distortion can give a site a gradient or an asymmetry that the structure's symmetry forbids. Where it makes a site's atoms differ, the largest is given. An NQR line leaves out the hyperfine field of that order, which would split it.", "The remaining notes are on the crystal's structure and ground state.", "r²SCAN+U can choose the wrong magnetic order, or give one to a crystal that really has none."], "caution": "Some of these results are doubtful; see the notes after them.", "structure": {"cell": {"a": 8.558, "c": 20.01}, "sites": [["Ni", "3a", 0, 0, 0], ["Ni", "3a", 0, 0, 0.2135], ["Ni", "3a", 0, 0, 0.498], ["Cr", "3a", 0, 0, 0.3566], ["Cr", "3a", 0, 0, 0.8607], ["Sb", "3a", 0, 0, 0.7116], ["P", "9b", 0.0061, 0.7074, 0.1055], ["P", "9b", 0.034, 0.3643, 0.2704], ["O", "9b", 0.0135, 0.2067, 0.6688], ["O", "9b", 0.0088, 0.8366, 0.7824], ["O", "9b", 0.006, 0.1765, 0.2874], ["O", "9b", 0.0042, 0.7966, 0.1688], ["O", "9b", 0.1313, 0.6715, 0.7086], ["O", "9b", 0.1447, 0.4572, 0.2108], ["O", "9b", 0.1617, 0.6664, 0.0937], ["O", "9b", 0.1676, 0.4879, 0.5937]], "relaxed_in": "r²SCAN+U (U = 2.4 eV on Ni and 1 eV on Cr)", "starting_structure": "a calculated one from the Materials Project"}, "values": {"sites": {"Ni1": {"Vzz_1e21_V_per_m2": 0.53, "asymmetry": 0.0, "isotope": "61Ni", "quadrupole_coupling_size_MHz": 2.09, "highest_NQR_line_MHz": 1.05}, "Ni2": {"Vzz_1e21_V_per_m2": 0.33, "asymmetry": 0.0, "isotope": "61Ni", "quadrupole_coupling_size_MHz": 1.31, "highest_NQR_line_MHz": 0.655}, "Ni3": {"Vzz_1e21_V_per_m2": 0.37, "asymmetry": 0.0, "isotope": "61Ni", "quadrupole_coupling_size_MHz": 1.46, "highest_NQR_line_MHz": 0.731}, "Cr1": {"Vzz_1e21_V_per_m2": -0.92, "asymmetry": 0.0, "isotope": "53Cr", "quadrupole_coupling_size_MHz": 3.35, "highest_NQR_line_MHz": 1.67}, "Cr2": {"Vzz_1e21_V_per_m2": -1.03, "asymmetry": 0.0, "isotope": "53Cr", "quadrupole_coupling_size_MHz": 3.75, "highest_NQR_line_MHz": 1.88}, "Sb": {"Vzz_1e21_V_per_m2": 0.3, "asymmetry": 0.0, "Vzz_axis": "along c", "isotope": "121Sb", "quadrupole_coupling_size_MHz": 3.94, "highest_NQR_line_MHz": 1.18}, "P1": {"Vzz_1e21_V_per_m2": 5.57, "asymmetry": 0.77}, "P2": {"Vzz_1e21_V_per_m2": -4.33, "asymmetry": 0.77}, "O1": {"Vzz_1e21_V_per_m2": 14.9, "asymmetry": 0.19, "isotope": "17O", "quadrupole_coupling_size_MHz": 9.21, "highest_NQR_line_MHz": 2.74}, "O2": {"Vzz_1e21_V_per_m2": -12.6, "asymmetry": 0.56, "isotope": "17O", "quadrupole_coupling_size_MHz": 7.79, "highest_NQR_line_MHz": 2.22}, "O3": {"Vzz_1e21_V_per_m2": 10.9, "asymmetry": 0.66, "isotope": "17O", "quadrupole_coupling_size_MHz": 6.73, "highest_NQR_line_MHz": 1.89}, "O4": {"Vzz_1e21_V_per_m2": 9.64, "asymmetry": 0.29, "isotope": "17O", "quadrupole_coupling_size_MHz": 5.97, "highest_NQR_line_MHz": 1.76}, "O5": {"Vzz_1e21_V_per_m2": 9.45, "asymmetry": 0.43, "isotope": "17O", "quadrupole_coupling_size_MHz": 5.85, "highest_NQR_line_MHz": 1.7}, "O6": {"Vzz_1e21_V_per_m2": 10.5, "asymmetry": 0.2, "isotope": "17O", "quadrupole_coupling_size_MHz": 6.51, "highest_NQR_line_MHz": 1.94}, "O7": {"Vzz_1e21_V_per_m2": 9.98, "asymmetry": 0.97, "isotope": "17O", "quadrupole_coupling_size_MHz": 6.18, "highest_NQR_line_MHz": 1.64}, "O8": {"Vzz_1e21_V_per_m2": 11.2, "asymmetry": 0.74, "isotope": "17O", "quadrupole_coupling_size_MHz": 6.91, "highest_NQR_line_MHz": 1.91}}}, "ground_state": {"method": "r²SCAN+U", "program": "our DFT code", "energy_above_hull_meV_per_atom": 120, "magnetic_order": "ferromagnetic", "kind_of_order_is_decided_in_this_method": false}, "notes_on_the_results": {"notes": ["By Löwdin's projections, Sb's p orbital along the axis of Vzz holds 0.56 electrons, and the two across it 0.56 each on average. These counts move charge from anions to cations, so they compare only between sites with like neighbours, and to about 0.03 electron. In our tests an imbalance of under 0.2 electron followed the gradient poorly.", "The gradient at Ni1, Ni2 and Ni3 is less sure than the known error says. In our repeats of gradients over 0.3 × 10²¹ V/m² that passed our other checks, our DFT code's and VASP's sizes differed by over a quarter at 17 of 48 sites of Ni and 12 of 44 of Ir, against 4% of all others.", "At Ni1, Ni2, Ni3, Cr1, Cr2, P1, P2, O1, O2, O3, O4, O5, O6, O7 and O8, a coarser mesh of k-points may change the gradient by up to a quarter, or by 0.04 × 10²¹ V/m² where it is small.", "Where the asymmetry is near 1, Vzz's sign and axis say little.", "The remaining notes are on the crystal's structure and ground state.", "The magnetic order is undecided, since the lowest states are too close to rank with confidence.", "The electrons with a U may settle in several states, and this is the lowest that a search found in this cell.", "The ground state's Fermi level lies about 0.1 eV below a gap of about 1.9 eV, with 1 hole between them for every 36 atoms. A functional without exact exchange, or a high symmetry, can spread out a carrier that the real crystal traps.", "The crystal comes out as a metal with its U, which suits insulators: a U favours moments, and an order of charges or orbitals that would open a gap can be missed."]}, "run_times": {"this_property": ["Our DFT code, r²SCAN+U single point with electric field gradients, 2 runs (36 atoms, spin-polarised): 91 s (5×5×5 k-mesh) and 2.4 min (324 k-points) on 16 vCPUs (AMD EPYC).", "Our DFT code, r²SCAN+U single point (36 atoms, 6×6×6 k-mesh, spin-polarised): 2.7 min on 16 vCPUs (AMD EPYC).", "Together these used 1.8 vCPU-hours."]}}